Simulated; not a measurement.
{"material": "P4/mcc NbTe₄(100) on P6/mmm ThNi₂(0001)", "family": "joints between two conductors", "design": {"substrate": "ThNi2", "film": "NbTe4", "fit": 1}, "method": "One abrupt interface between two stoichiometric slabs in vacuum, at 0 K, with the film strained to the substrate. Indices are on the axes of each space group's standard setting. Each crystal was relaxed beforehand in r²SCAN+rVV10 in VASP. The learned potential PET-MAD ranked its faces and endings, and with D3 chose the arrangement, and but for magnetic metals and some other magnets set the film's thinning and inner displacements and each slab's far face, which DFT holds as they are. r²SCAN+rVV10 in our DFT code (PAW, 480 eV, dipole correction) relaxed up to 6 Å on each side of the interface, and the same atoms of each slab alone, for up to three pairs of endings. The values are those of the pair with the highest work of separation less the cost of its two cuts, which is the potential's less what the bare slabs gain in DFT.", "check_against_measurements": {"summary": "The works were compared with published values for 30 pairs. The 6 pairs of solid elements, whose values rest on estimated surface energies, were 0.27 J/m² off (root mean square), but the 24 of a metal on a carbide, nitride or boride, mostly measured as liquid drops and then raised by 28% (the median by which the solid metals' calculated surface energies exceed their liquids' measured surface tensions), were 1.3 J/m² too high on average, and their differences hardly beat predicting none (1.15 against 1.26 J/m²). The work functions of 41 faces, nearly all of elements, were 0.31 eV off, and 0.11 eV too low on average. Works between other compounds, and the distance, are unchecked. About a fifth of the library was added after this comparison: most of its magnets, ordered alloys and semimetals, every crystal of over 24 atoms, and those with Pr, Nd or a noble gas.", "properties": {"work of separation": {"bar": "missed, with an error in a change of 1.18 J/m², against a bar of 0.45 and 1.44 for predicting no change", "least_change_taken_as_resolved": "1.45 J/m²"}, "contact potential": {"bar": "missed, with an error in a change of 0.41 eV, against a bar of 0.30 and 0.82 for predicting no change", "least_change_taken_as_resolved": "0.45 eV"}}}, "warnings": ["Nothing tests how far the two crystals would react in time, or whether this interface could be grown. Other faces, endings or oxygen contents can give very different values."], "caution": "Some of these results are doubtful; see the notes after them.", "substrate": {"formula": "ThNi2", "space_group": "P6/mmm", "lattice_lengths_A": [4.066, 4.066, 3.759], "face": "(0001)", "cells_in_the_ending": 1, "outer_planes_before_relaxing": "Ni₂, Th at 1.9 Å", "on_the_relaxed_bare_face": "each element's outermost atom lies at a depth of 0.0 Å for Ni and 2.0 Å for Th", "bare_work_function_eV": 4.71}, "film": {"formula": "NbTe4", "space_group": "P4/mcc", "lattice_lengths_A": [6.55, 6.55, 6.895], "face": "(100)", "cells_in_the_ending": 1, "outer_planes_before_relaxing": "Te₂, Te₂ at 1.2 Å, Nb₂ at 2.1 Å", "on_the_relaxed_bare_face": "each element's outermost atom lies at a depth of 0.0 Å for Te and 2.3 Å for Nb", "note": "The lattice lengths are the unstrained crystal's, and the bare levels the strained film's.", "bare_work_function_eV": 4.61}, "fit": "3 cells of NbTe₄(100) on 10 of ThNi₂(0001), with [001] along [1-100], in 143.2 Å² and 180 atoms; the film is strained by +3.5% and +2.1% in the plane and −0.7% along its normal", "values": {"work_of_separation_J_per_m2": 2.01, "shortest_distance_across_A": 2.42, "contact_potential_eV": -0.1}, "standard_errors": {}, "definitions": {"work_of_separation_J_per_m2": "The energy to part the interface into two relaxed slabs, with the film still strained.", "shortest_distance_across_A": "The shortest distance between an atom of the substrate and one of the film.", "contact_potential_eV": "The film's work function less the substrate's, on the bare faces that join."}, "search": ["the learned potential PET-MAD, with D3's dispersion, relaxed 32 placings of 2 pairs of endings, and has a work of separation of 2.17 J/m² for this one", "ThNi₂ ends, before relaxing and in one cell of its face, in Ni₂, Th at 1.9 Å", "NbTe₄ ends, before relaxing and in one cell of its face, in Te₂, Te₂ at 1.2 Å, Nb₂ at 2.1 Å"], "other_endings": ["in the same DFT with ThNi₂ ending in Th, Ni₂ at 1.9 Å, which ranks 0.08 J/m² behind: contact potential +1.51 eV and work of separation 1.93 J/m², with a bare work function of 3.09 eV for ThNi₂ and Te–Th nearest across (its joined cell's furthest atom, of Te, moved 1.47 Å; less sure, for a rearranged joined cell and the start of a reaction or of mixing)"], "bonding": "shortest distance across 2.42 Å (Te–Ni, the film's atom first); contacts within 1.17 times their covalent radii and 0.7 Å of both atoms' shortest: Te–Ni 32.1 per nm² at 2.42–2.74 Å", "structure": {"cell_A": [[0.0, 7.042, 0.0], [-20.329, 0.0, 0.0], [0.0, 0.0, 38.4]], "symbols": "Th Ni Ni Th Ni Ni Th Ni Ni Th Ni Ni Th Ni Ni Th Ni Ni Th Ni Ni Th Ni Ni Th Ni Ni Th Ni Ni Th Ni Ni Th Ni Ni Th Ni Ni Th Ni Ni Th Ni Ni Th Ni Ni Th Ni Ni Th Ni Ni Th Ni Ni Th Ni Ni Th Ni Ni Th Ni Ni Th Ni Ni Th Ni Ni Th Ni Ni Th Ni Ni Th Ni Ni Th Ni Ni Th Ni Ni Th Ni Ni Th Ni Ni Th Ni Ni Th Ni Ni Th Ni Ni Th Ni Ni Th Ni Ni Th Ni Ni Th Ni Ni Th Ni Ni Th Ni Ni Te Te Te Te Nb Nb Te Te Te Te Te Te Te Te Nb Nb Te Te Te Te Te Te Te Te Nb Nb Te Te Te Te Te Te Te Te Nb Nb Te Te Te Te Te Te Te Te Nb Nb Te Te Te Te Te Te Te Te Nb Nb Te Te Te Te", "substrate_atoms": 120, "positions_from_the_learned_potential_A": [[-16.26, 7.04, 6.83], [-16.25, 2.34, 8.38], [-14.22, 1.17, 8.37], [-16.27, 7.04, 10.39], [-16.26, 2.35, 12.2], [-14.23, 1.17, 12.2], [-16.26, -0.0, 14.08], [-15.76, 2.09, 15.87], [-13.81, 0.81, 16.02], [-16.44, 6.79, 17.96], [-16.65, 2.9, 17.95], [-14.01, 1.11, 20.06], [-18.29, 3.52, 6.83], [-18.29, 5.86, 8.38], [-16.25, 4.69, 8.37], [-18.3, 3.52, 10.39], [-18.3, 5.87, 12.2], [-16.26, 4.69, 12.2], [-18.3, 3.52, 14.08], [-18.25, 6.13, 15.86], [-16.65, 4.31, 16.04], [-18.95, 3.89, 18.1], [-18.57, 6.08, 19.85], [-16.46, 4.64, 20.04], [-12.19, 7.04, 6.83], [-12.19, 2.34, 8.38], [-10.16, 1.17, 8.37], [-12.2, 7.04, 10.39], [-12.2, 2.35, 12.2], [-10.16, 1.17, 12.2], [-12.2, -0.0, 14.08], [-12.22, 2.64, 15.86], [-10.24, 1.23, 15.86], [-11.54, 0.38, 18.13], [-11.93, 2.59, 19.86], [-10.07, 0.93, 20.4], [-14.22, 3.52, 6.83], [-14.22, 5.86, 8.38], [-12.19, 4.69, 8.37], [-14.24, 3.52, 10.39], [-14.23, 5.87, 12.2], [-12.2, 4.69, 12.2], [-14.23, 3.52, 14.08], [-14.73, 5.63, 15.85], [-12.45, 5.07, 16.31], [-14.07, 3.25, 17.95], [-13.84, 6.44, 17.93], [-12.27, 4.88, 19.01], [-8.13, 7.04, 6.83], [-8.12, 2.34, 8.38], [-6.09, 1.17, 8.37], [-8.14, 7.04, 10.39], [-8.13, 2.35, 12.2], [-6.1, 1.17, 12.2], [-8.13, -0.0, 14.08], [-8.14, 2.31, 15.95], [-6.1, 1.13, 15.84], [-8.02, 6.89, 17.67], [-8.18, 2.1, 19.19], [-6.07, 1.15, 19.89], [-10.16, 3.52, 6.83], [-10.16, 5.86, 8.38], [-8.12, 4.69, 8.37], [-10.17, 3.52, 10.39], [-10.16, 5.87, 12.2], [-8.13, 4.69, 12.2], [-10.16, 3.52, 14.08], [-10.22, 5.87, 15.85], [-8.15, 4.68, 15.82], [-10.07, 3.64, 17.7], [-10.05, 5.61, 19.81], [-7.92, 4.49, 19.86], [-4.06, 7.04, 6.83], [-4.06, 2.34, 8.38], [-2.02, 1.17, 8.37], [-4.07, 7.04, 10.39], [-4.07, 2.35, 12.2], [-2.03, 1.17, 12.2], [-4.07, -0.0, 14.08], [-4.07, 2.3, 15.84], [-2.01, 1.14, 15.79], [-4.12, 6.99, 17.77], [-4.14, 2.36, 19.48], [-2.29, 0.94, 19.92], [-6.09, 3.52, 6.83], [-6.09, 5.86, 8.38], [-4.06, 4.69, 8.37], [-6.11, 3.52, 10.39], [-6.1, 5.87, 12.2], [-4.07, 4.69, 12.2], [-6.1, 3.52, 14.08], [-6.07, 5.82, 15.85], [-4.05, 4.65, 15.85], [-6.08, 3.46, 17.74], [-6.02, 5.82, 19.54], [-4.01, 4.71, 19.86], [-20.32, 7.04, 6.83], [-20.32, 2.34, 8.38], [-18.29, 1.17, 8.37], [-0.01, 7.04, 10.39], [-0.0, 2.35, 12.2], [-18.3, 1.17, 12.2], [0.0, 0.0, 14.08], [-20.29, 2.36, 15.81], [-18.04, 1.55, 16.31], [-0.02, 0.16, 17.67], [-0.14, 2.05, 19.82], [-18.21, 1.38, 19.12], [-2.03, 3.52, 6.83], [-2.02, 5.86, 8.38], [-20.32, 4.69, 8.37], [-2.04, 3.52, 10.39], [-2.03, 5.87, 12.2], [-0.0, 4.69, 12.2], [-2.03, 3.52, 14.08], [-2.03, 5.82, 16.12], [-20.26, 4.77, 15.85], [-2.15, 3.3, 17.69], [-1.91, 5.68, 18.96], [-0.15, 4.42, 20.31], [-14.65, 2.72, 31.57], [-9.11, 6.24, 31.57], [-10.56, 2.72, 30.5], [-13.2, 6.24, 30.5], [-8.49, 0.96, 29.38], [-8.49, 4.48, 29.38], [-13.09, 2.72, 28.57], [-10.66, 6.24, 28.56], [-9.53, 2.72, 27.3], [-14.23, 6.24, 27.3], [-14.3, 2.7, 25.12], [-9.78, 6.19, 25.45], [-10.88, 2.71, 24.18], [-13.34, 6.24, 23.93], [-8.92, 0.74, 23.35], [-8.94, 4.66, 23.27], [-13.19, 2.59, 22.01], [-11.03, 6.37, 22.11], [-9.76, 3.26, 20.97], [-14.22, 5.7, 20.37], [-1.1, 2.72, 31.57], [-15.89, 6.24, 31.57], [-17.34, 2.72, 30.5], [-19.98, 6.24, 30.5], [-15.27, 0.96, 29.38], [-15.27, 4.48, 29.38], [-19.87, 2.72, 28.57], [-17.44, 6.24, 28.56], [-16.3, 2.72, 27.3], [-0.68, 6.24, 27.3], [-0.45, 2.67, 25.43], [-16.21, 6.22, 25.09], [-17.23, 2.73, 23.95], [-19.67, 6.26, 24.16], [-15.31, 1.01, 22.96], [-15.24, 4.44, 22.94], [-19.49, 2.87, 22.09], [-17.3, 6.11, 21.99], [-16.24, 2.2, 20.42], [-0.44, 6.74, 20.93], [-7.87, 2.72, 31.57], [-2.33, 6.24, 31.57], [-3.78, 2.72, 30.5], [-6.42, 6.24, 30.5], [-1.72, 0.96, 29.38], [-1.72, 4.48, 29.38], [-6.32, 2.72, 28.57], [-3.89, 6.24, 28.56], [-2.75, 2.72, 27.3], [-7.45, 6.24, 27.3], [-7.62, 2.72, 24.95], [-2.58, 6.27, 24.93], [-3.57, 2.68, 23.87], [-6.65, 6.15, 23.87], [-1.3, 1.17, 23.2], [-1.28, 4.29, 23.35], [-5.97, 3.43, 21.05], [-4.2, 6.91, 21.12], [-2.25, 3.32, 20.93], [-7.92, 6.88, 20.89]], "relaxed_positions_A": [[-16.26, 7.04, 6.83], [-16.25, 2.34, 8.38], [-14.22, 1.17, 8.37], [-16.27, 7.04, 10.39], [-16.26, 2.35, 12.2], [-14.23, 1.17, 12.2], [-16.26, 0.0, 14.08], [-15.72, 2.06, 15.93], [-13.8, 0.75, 16.01], [-16.47, 6.77, 17.92], [-16.65, 2.96, 17.97], [-13.97, 1.19, 20.01], [-18.29, 3.52, 6.83], [-18.29, 5.86, 8.38], [-16.25, 4.69, 8.37], [-18.3, 3.52, 10.39], [-18.3, 5.87, 12.2], [-16.26, 4.69, 12.2], [-18.3, 3.52, 14.08], [-18.26, 6.15, 15.83], [-16.68, 4.27, 16.0], [-19.01, 3.86, 18.12], [-18.69, 6.11, 19.85], [-16.53, 4.7, 20.02], [-12.19, 7.04, 6.83], [-12.19, 2.34, 8.38], [-10.16, 1.17, 8.37], [-12.2, 7.04, 10.39], [-12.2, 2.35, 12.2], [-10.16, 1.17, 12.2], [-12.2, 0.0, 14.08], [-12.23, 2.64, 15.83], [-10.27, 1.24, 15.83], [-11.49, 0.34, 18.14], [-11.82, 2.59, 19.86], [-9.94, 0.78, 20.37], [-14.22, 3.52, 6.83], [-14.22, 5.86, 8.38], [-12.19, 4.69, 8.37], [-14.24, 3.52, 10.39], [-14.23, 5.87, 12.2], [-12.2, 4.69, 12.2], [-14.23, 3.52, 14.08], [-14.78, 5.59, 15.93], [-12.48, 5.14, 16.3], [-14.03, 3.25, 17.92], [-13.85, 6.49, 17.99], [-12.29, 4.92, 19.12], [-8.13, 7.04, 6.83], [-8.12, 2.34, 8.38], [-6.09, 1.17, 8.37], [-8.14, 7.04, 10.39], [-8.13, 2.35, 12.2], [-6.1, 1.17, 12.2], [-8.13, 0.0, 14.08], [-8.17, 2.19, 16.13], [-6.12, 1.06, 15.83], [-7.95, 6.67, 17.77], [-8.48, 1.99, 18.78], [-6.3, 1.0, 19.78], [-10.16, 3.52, 6.83], [-10.16, 5.86, 8.38], [-8.12, 4.69, 8.37], [-10.17, 3.52, 10.39], [-10.16, 5.87, 12.2], [-8.13, 4.69, 12.2], [-10.16, 3.52, 14.08], [-10.16, 5.91, 15.85], [-8.15, 4.56, 15.8], [-10.21, 3.7, 17.67], [-10.03, 5.46, 19.95], [-7.87, 4.24, 19.68], [-4.06, 7.04, 6.83], [-4.06, 2.34, 8.38], [-2.02, 1.17, 8.37], [-4.07, 7.04, 10.39], [-4.07, 2.35, 12.2], [-2.03, 1.17, 12.2], [-4.07, 0.0, 14.08], [-4.08, 2.24, 15.81], [-2.01, 1.04, 15.8], [-4.09, 6.8, 17.77], [-4.22, 2.12, 19.69], [-2.3, 0.73, 19.68], [-6.09, 3.52, 6.83], [-6.09, 5.86, 8.38], [-4.06, 4.69, 8.37], [-6.11, 3.52, 10.39], [-6.1, 5.87, 12.2], [-4.07, 4.69, 12.2], [-6.1, 3.52, 14.08], [-6.09, 5.76, 15.81], [-4.06, 4.58, 15.83], [-6.08, 3.28, 17.77], [-5.95, 5.64, 19.69], [-3.86, 4.52, 19.78], [-20.32, 7.04, 6.83], [-20.32, 2.34, 8.38], [-18.29, 1.17, 8.37], [-0.01, 7.04, 10.39], [0.0, 2.35, 12.2], [-18.3, 1.17, 12.2], [0.0, 0.0, 14.08], [-20.33, 2.39, 15.84], [-18.02, 1.61, 16.29], [0.03, 0.17, 17.67], [-0.14, 1.93, 19.96], [-18.23, 1.4, 19.09], [-2.03, 3.52, 6.83], [-2.02, 5.86, 8.38], [-20.32, 4.69, 8.37], [-2.04, 3.52, 10.39], [-2.03, 5.87, 12.2], [0.0, 4.69, 12.2], [-2.03, 3.52, 14.08], [-2.0, 5.71, 16.12], [-20.23, 4.77, 15.82], [-2.22, 3.15, 17.77], [-1.69, 5.51, 18.8], [-0.21, 4.3, 20.37], [-14.65, 2.84, 31.66], [-9.11, 6.36, 31.66], [-10.56, 2.84, 30.59], [-13.2, 6.36, 30.59], [-8.49, 1.08, 29.47], [-8.49, 4.6, 29.47], [-13.09, 2.84, 28.66], [-10.66, 6.36, 28.65], [-9.52, 2.84, 27.39], [-14.23, 6.36, 27.39], [-14.38, 2.66, 25.12], [-9.64, 6.36, 25.44], [-10.79, 2.87, 24.15], [-13.29, 6.17, 24.01], [-8.82, 0.95, 23.32], [-8.79, 4.85, 23.21], [-13.18, 2.57, 22.02], [-10.94, 6.41, 22.23], [-9.62, 3.09, 21.01], [-14.28, 5.8, 20.44], [-1.09, 2.84, 31.66], [-15.88, 6.36, 31.66], [-17.33, 2.84, 30.59], [-19.97, 6.36, 30.59], [-15.26, 1.08, 29.47], [-15.26, 4.6, 29.47], [-19.87, 2.84, 28.66], [-17.43, 6.36, 28.65], [-16.3, 2.84, 27.39], [-0.67, 6.36, 27.39], [-0.55, 2.84, 25.44], [-16.15, 6.17, 25.14], [-17.14, 2.64, 23.94], [-19.73, 6.4, 24.16], [-15.24, 0.8, 22.92], [-15.23, 4.46, 22.94], [-19.55, 2.89, 22.25], [-17.34, 6.09, 22.02], [-16.24, 2.26, 20.41], [-0.56, 6.61, 21.01], [-7.87, 2.84, 31.66], [-2.33, 6.36, 31.66], [-3.78, 2.84, 30.59], [-6.42, 6.36, 30.59], [-1.71, 1.08, 29.47], [-1.71, 4.6, 29.47], [-6.31, 2.84, 28.66], [-3.88, 6.36, 28.65], [-2.75, 2.84, 27.39], [-7.45, 6.36, 27.39], [-7.62, 2.92, 25.01], [-2.57, 6.45, 25.0], [-3.68, 2.94, 23.94], [-6.5, 6.46, 23.96], [-1.39, 1.32, 23.21], [-1.36, 4.47, 23.32], [-5.95, 3.31, 21.09], [-4.22, 6.83, 21.09], [-2.27, 3.04, 21.08], [-7.9, 6.56, 21.09]], "largest_force_eV_per_A": 0.13}, "notes_on_the_results": {"warnings": ["The joined cell has rearranged, moving an atom of Ni in ThNi₂ by 1.9 Å and an atom of Te in NbTe₄ by 1.3 Å, and another search could end elsewhere.", "Alone, the slab of ThNi₂ has rearranged, moving an atom of Ni by 3.1 Å. Its bare levels are that slab's, and the work is measured against it.", "Relaxation hadn't settled in the joined cell (0.13 eV/Å)."]}, "run_times": ["structure search with the learned potential PET-MAD and D3 (180 atoms): 438 s on 16 vCPUs (AMD EPYC).", "r²SCAN+rVV10 relaxation of a slab in our DFT code, 6 runs (120 to 180 atoms): 1,521 to 15,474 s each on 16 vCPUs (AMD EPYC, Intel Xeon).", "r²SCAN+rVV10 single point of a slab in our DFT code (180 atoms): 2,910 s on 60 vCPUs (Intel Xeon).", "r²SCAN+rVV10 single point of a slab in our DFT code, 2 runs (120 atoms): 2,329 to 3,936 s each on 16 vCPUs (AMD EPYC).", "r²SCAN+rVV10 relaxation of a slab in our DFT code, 2 runs (60 to 180 atoms): 130 to 1,055 s each on 16 vCPUs (AMD EPYC).", "r²SCAN+rVV10 single point of a slab in our DFT code (60 atoms): 60 s on 16 vCPUs (AMD EPYC).", "r²SCAN+rVV10 single point of a slab in our DFT code (180 atoms): 374 s on 60 vCPUs (Intel Xeon)."]}